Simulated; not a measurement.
{"formula": "Ba2Zn3Sn4Ge", "space_group": "P-4m2", "property": "Bader charges", "method": {"name": "r²SCAN, with Bader's analysis of the density", "program": "our DFT code", "known_error": "In our tests on over 100 crystals, our DFT code's and VASP's mean charges of an element differed by 0.01 e in the median, and by about 0.3 e at most, in perchlorates, where our DFT code's match a calculation with all the electrons."}, "notes": ["A Bader charge is not an oxidation state: in a salt it's usually smaller, and in an alloy it also counts how the atoms share the space.", "Our own script averages the atoms' charges, and gives any maximum of the density on a bond between two like atoms of a non-metal or metalloid to those atoms.", "Electrons between the atoms, as in an electride, count as an atom's unless the density has a maximum there.", "The values leave out spin–orbit coupling."], "values": {"mean_charges_e": {"Ba": 1.28, "Zn": -0.11, "Sn": -0.43, "Ge": -0.48}, "mean_basin_volumes_Å3": {"Ba": 27.9, "Zn": 19.9, "Sn": 30.5, "Ge": 24.8}}, "structure": {"cell": {"a": 4.904, "c": 10.905}, "sites": [["Ba", "2g", 0, 0.5, 0.2436], ["Zn", "1a", 0, 0, 0], ["Zn", "2g", 0, 0.5, 0.6286], ["Sn", "1c", 0.5, 0.5, 0.5], ["Sn", "1d", 0, 0, 0.5], ["Sn", "2g", 0, 0.5, 0.8752], ["Ge", "1b", 0.5, 0.5, 0]], "relaxed_in": "r²SCAN", "starting_structure": "a calculated one from the Alexandria database"}, "ground_state": {"method": "r²SCAN", "program": "our DFT code", "energy_above_hull_meV_per_atom": 34, "magnetic_order": "none"}, "run_times": {"this_property": ["Our DFT code, r²SCAN single point with Bader charges (10 atoms, 384 k-points): 46 s on 4 vCPUs (AMD EPYC)."]}}